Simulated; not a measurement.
{"formula": "CoSb3", "space_group": "Im-3", "property": "the optical frequencies, with the atoms that move in each", "method": {"name": "lattice dynamics at Γ, starting from the crystal as relaxed in HSE06+D3", "program": "our DFT code", "run_in": "HSE06+D3", "as_run": ["Our DFT code calculated the vibrations at Γ by perturbation theory in HSE06+D3, for the relaxed crystal. The force constants come from a coarser k-mesh than usual, and are corrected by the change that r²SCAN shows between the two."], "in_general": "The harmonic frequencies at the zone centre of the primitive cell are calculated in the ground state's own method and magnetic order, for a metal or an insulator. They leave out the longitudinal shift, anharmonicity and the rest of the zone, so they can't show that a crystal is stable. Against 15 or more crystals' measurements, r²SCAN's and HSE06's highest frequency was typically 2 or 3% off, more if soft. Our DFT code gives the force constants, or VASP the forces on displaced atoms, from which our own scripts take them. The scripts impose the crystal's symmetry and the acoustic sum rule, and find the modes."}, "notes": ["Our DFT code calculated the vibrations at Γ by perturbation theory in HSE06+D3, for the relaxed crystal. The force constants come from a coarser k-mesh than usual, and are corrected by the change that r²SCAN shows between the two."], "values": {"lowest_optical_vibration_at_Γ_in_cm⁻¹": 87, "highest_vibration_at_Γ_without_the_longitudinal_shift_in_cm⁻¹": 307}, "structure": {"cell": {"a": 8.863}, "sites": [["Co", "8c", 0.25, 0.25, 0.25], ["Sb", "24g", 0, 0.1582, 0.3345]], "relaxed_in": "HSE06+D3", "starting_structure": "a measured one from the Crystallography Open Database"}, "notes_on_the_results": {"notes": ["Optical vibrations at Γ in cm⁻¹, each with the element that has the largest share of its kinetic energy: 87 (×3, 98% Sb), 91 (×3, 100% Sb), 120 (78% Sb), 121 (×3, 100% Sb), 131 (×3, 89% Sb), 142 (×2, 79% Sb), 153 (×2, 100% Sb), 161 (×3, 97% Sb), 171 (×3, 100% Sb), 173 (100% Sb), 195 (×3, 89% Sb), 196 (×3, 100% Sb), 201 (100% Sb), 211 (×2, 100% Sb), 276 (×3, 87% Co), 285 (78% Co), 286 (×3, 89% Co), 301 (×2, 79% Co), 307 (×3, 83% Co). In a polar crystal these are the transverse frequencies.", "Each element's frequency in cm⁻¹, if one of its atoms moved in every primitive cell, all in step, with the other atoms held, as a root mean square over sites and directions: Co 273 and Sb 161. The root mean square of all the frequencies at Γ, with the three acoustic ones as zero, is 195 cm⁻¹."]}, "run_times": {"this_calculation": ["Our DFT code, HSE06+D3 DFPT Γ-point phonons with their ground state (16 atoms, 3×3×3 k-mesh): 10 min on 32 vCPUs (Intel Xeon).", "Our DFT code, r²SCAN DFPT Γ-point phonons with their ground state, 2 runs (16 atoms): 3.6 min (3×3×3 k-mesh) and 15 min (5×5×5 k-mesh) on 16 vCPUs.", "Together these used 11 vCPU-hours."]}}